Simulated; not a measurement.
{"formula": "Y2Ga", "space_group": "Pmmn", "property": "magnetic ground state among collinear orders", "method": {"name": "r²SCAN", "program": "dft", "known_error": "On metals with no moment on V to Ni or in an f shell in our tests, it told rightly whether a magnet has a net moment or is an antiferromagnet in 4 of 7, gave moments to 7 of 18 that have no magnetic order, and made weak magnets' moments several times too large. Its competing phases and elements may have used any of our builds. Put on one zero, their energies agreed within 0.13 meV per atom in nine of ten, but about one magnetic run in fifty ended in another state."}, "notes": ["The moments are spins alone, and a site's is that within a sphere whose radius is about 0.4 of its atom's shortest bond.", "A label such as Y3 counts that element's sites, in the structure's order.", "The polarisation is averaged over about 0.1 eV."], "caution": "Some of these results are doubtful; see the notes after them.", "structure": {"origin_choice": 2, "cell": {"a": 5.213, "b": 6.621, "c": 8.884}, "sites": [["Y", "2a", 0.25, 0.25, 0.0755], ["Y", "2b", 0.25, 0.75, 0.404], ["Y", "4e", 0.25, 0.5129, 0.7392], ["Ga", "2a", 0.25, 0.25, 0.4154], ["Ga", "2b", 0.25, 0.75, 0.0748]], "relaxed_in": "r²SCAN", "starting_structure": "a calculated one from the Alexandria database"}, "values": {"magnetic_order": "ferromagnetic", "kind_of_order_is_decided_in_this_method": true, "net_moment_μB_per_formula_unit": 0.89, "magnetisation_T": 0.14, "site_moments_μB": {"Y3": 0.32, "Y1": 0.16, "Y2": 0.18, "Ga2": -0.04, "Ga1": -0.09}, "spin_polarisation_at_fermi_level_percent": 59, "list_of_orders": [{"order": "parallel spins", "energy_meV_per_magnetic_atom": 0}, {"order": "spins opposed in 2/7 of the Y–Y pairs at 5.17 Å (0.3 μB on only half of the Y)", "energy_meV_per_magnetic_atom": 4.7}, {"order": "spins opposed in 2/3 of the Y–Y pairs at 5.17 Å (0.2 μB on only half of the Y)", "energy_meV_per_magnetic_atom": 7.9}, {"order": "no moments", "energy_meV_per_magnetic_atom": 18.1}]}, "ground_state": {"method": "r²SCAN", "program": "dft", "energy_above_hull_meV_per_atom": 73}, "notes_on_the_results": {"notes": ["By their coarse meshes of k-points, the list's energies can be several meV off.", "The crystal's relaxation began in space group P6_3/mmc with 6 atoms in the primitive cell, and didn't keep that symmetry.", "Another structure of this formula, one built by analogy with a form of Y₂Al, in space group Pnma, lies 36 meV per atom below the crystal.", "DFT often gives a metal weak moments that the real one lacks, so this one's may not be real.", "This is the lowest state found from ten collinear starts. The list's distances and energies, per magnetic atom, are from rougher runs with fewer k-points, on the structure to which parallel spins first relaxed. With the two compared states relaxed and with the full k-points, the best other state of short period lies 5.4 meV per magnetic atom higher. An order that turns over less often, as with two layers up and two down, or unevenly, as with one spin in four, lies closer to parallel spins, at +4.7 meV per magnetic atom in the rougher runs, but isn't counted as the best other state. The atoms that count as magnetic here are 3/4 of the Y.", "Parallel spins gain 11.9 meV per magnetic atom by a distortion that changes the crystal's symmetry, to which an opposed order led, and the comparison allows for that."]}}